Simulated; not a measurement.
{"material": "amorphous SiO₂/largely crystalline HfO₂ with an oxide layer of B, at 10.9×10¹⁴ cations/cm²", "family": "thinner and thicker dipole layers between amorphous silica and largely crystalline hafnia", "design": {"dopant": "B", "codopant": null, "share": 50, "cations": 12}, "added_cations_1e14_per_cm2": {"B": 10.88}, "method": "Learned potentials made this structure. NEP89 quenched the two films, and PET-MAD relaxed them, and then, with every mass set to 25 u, melted the middle of the stack at 5000 K, held it at 3200 K for 4.5 ps, cooled it to 1400 K in 9 ps and then to 100 K, and relaxed it. r²SCAN at 500 eV (PAW, Γ point, dipole correction) then relaxed it for up to 12 steps, towards 0.12 eV/Å. Atoms tagged 0 stayed where the potentials put them, and those tagged 2 moved as one body. The undoped stacks' and crystalline oxides' values were calculated beforehand in the DFT code, with the same PAW files. A threshold shift is the vacuum step of a blank, which is the same stack with a layer of HfO₂, less this stack's. The blank's layer has as many cations as this one. What HSE06 adds to the blank is taken from a blank with eight. No cell was tested for whether bonds still join the silica to the hafnia.", "check_against_measurements": "At this dose the method failed its check. With La, Al and Y, mean shifts from the blank were 0.37 V off, where predicting no shift gives 0.29, though the three came out in the measured order. From the stack with no layer, which wasn't the check's zero, they were 0.20 V off. The measured values were interpolated or scaled from other doses, and the other elements and quantities are unchecked at this one. No measured shift was compared for B.", "limits": "There is no silicon channel, gate metal or fixed charge, and the layer was put at the interface by hand. The potentials have no explicit long-range electrostatics. PET-MAD's energies favour large dipoles more than r²SCAN's do, so it probably exaggerates differences between layers. The slab's free faces can set its gap. The melt's height is fixed by an assumed volume for each oxide, which the added thickness mostly repeats.", "note": "This is one small glass. Its step scatters from glass to glass by 0.6 to 1.2 V, depending on the layer, so only the mean of many is a prediction. A state's shares are as the DFT code divides it among the atoms, and another division would give other shares.", "zero_of_the_shifts": "The blank only adds HfO₂ to HfO₂, which should shift nothing, yet its vacuum step lies 0.41 ± 0.05 V from that of the stack with no layer, for an unknown cause. So the zero of these shifts is unsure by about that much, and those from the blank were mostly more negative than the measured ones. This layer's mean shift is negative from the blank and positive from the stack with no layer, so the calculation doesn't show which way it moves a threshold.", "threshold_shift_of_all_cells_V": {"mean": -0.184, "standard_error": 0.105, "cells": 127, "mean_from_the_stack_with_no_layer": 0.22}, "r2SCAN": {"vacuum_step_hafnia_less_silica_eV": -2.112, "slab_gap_eV": 4.095, "highest_filled_state_shares": {"O": 0.94, "Si": 0.0, "Hf": 0.03, "B": 0.03}, "lowest_empty_state_shares": {"O": 0.41, "Si": 0.0, "Hf": 0.59, "B": 0.0}, "threshold_shift_V": 2.018, "largest_force_left_eV_per_angstrom": 0.097, "dopants": {"B": {"effective_coordination_number": 3.07, "oxygen_bond_angstrom": 1.379, "share_of_its_oxygens_on_Si": 0.21, "share_of_its_oxygens_on_Hf": 0.52}}, "Si_O_Si_bridges": 45, "oxygens_on_one_Si": 6, "O_O_bonds": 0}, "HSE06_on_that_structure": {"vacuum_step_hafnia_less_silica_eV": -2.248, "slab_gap_eV": 5.153}, "structure_from_the_learned_potentials": {"cell_angstrom": [10.5, 10.5, 30.0], "elements": "O O O O Si O O Si O O O Si O O Si O O Si O O O O O O O O O O Si O Si O Si O O Si O Si O O O O Si O Si O O Si O O Si Si Si O O Si O O O O O Si Si O Si Si O Si Si Si O O O O O O O O O O O Hf Hf O Hf Hf O O O O O O O O O O O O O Hf O Hf O Hf O O O Hf O O O O Hf O O O O O Hf O Hf O Hf Hf Hf Hf Hf Hf Hf Hf O O O Hf Hf O O Hf O O O Hf O Hf O B O O O O O B B B O B O O B O O O B B O O O O B B O B B O", "tags": "101111010100111100110011010010011000100010010101010101110000000101001001112111112221212111222121222222121211122211112212112111112122122222221112111111111111111111111111111111", "positions_angstrom": [[1.076, 2.044, 9.939], [8.316, 8.392, 5.603], [6.03, 3.856, 10.934], [2.098, 0.486, 12.11], [3.579, 1.166, 11.932], [10.306, 5.521, 12.656], [6.318, 6.711, 5.424], [4.595, 3.501, 10.293], [1.421, 1.264, 5.678], [6.737, 0.924, 10.266], [6.534, 1.057, 6.103], [5.37, 5.598, 6.116], [2.708, 5.818, 11.833], [4.124, 4.862, 9.615], [8.843, 8.988, 11.65], [0.216, 3.206, 12.146], [9.181, 1.003, 5.744], [1.27, 0.757, 8.975], [7.868, 10.13, 12.302], [9.285, 1.278, 10.969], [0.269, 9.429, 5.879], [5.67, 9.144, 5.911], [8.638, 7.537, 12.31], [3.399, 7.262, 9.59], [2.613, 5.385, 7.719], [7.785, 4.993, 12.423], [7.86, 4.992, 8.281], [8.038, 2.604, 7.461], [6.734, 3.762, 12.368], [3.978, 0.631, 5.879], [2.709, 4.539, 6.335], [9.17, 6.068, 10.316], [3.308, 7.217, 11.233], [3.137, 3.019, 6.632], [5.168, 0.045, 8.177], [8.206, 8.943, 8.503], [1.305, 9.906, 9.822], [0.126, 0.5, 6.262], [1.202, 4.577, 5.743], [2.591, 0.856, 8.048], [3.645, 2.746, 11.431], [9.595, 8.329, 7.925], [6.825, 8.054, 6.186], [5.591, 3.923, 13.491], [2.78, 1.459, 6.547], [4.263, 0.323, 10.696], [8.992, 4.563, 5.941], [8.947, 6.01, 11.931], [10.44, 6.802, 5.951], [4.863, 2.393, 9.143], [10.389, 5.257, 6.424], [1.397, 9.672, 11.426], [3.793, 6.082, 8.56], [10.391, 9.391, 11.929], [9.4, 3.564, 9.897], [7.767, 1.053, 11.51], [3.939, 5.173, 5.447], [8.042, 10.459, 7.938], [7.034, 8.044, 7.815], [0.086, 0.824, 7.874], [4.993, 6.322, 7.517], [9.786, 8.22, 6.309], [7.77, 4.099, 6.931], [8.346, 8.922, 10.096], [9.235, 4.966, 9.15], [5.276, 0.879, 9.548], [6.305, 4.276, 6.272], [5.329, 0.082, 6.554], [10.268, 2.534, 10.756], [7.97, 1.132, 6.826], [10.423, 5.112, 8.058], [2.289, 8.366, 11.696], [1.697, 4.448, 13.485], [6.956, 7.95, 16.465], [5.718, 7.092, 24.521], [9.916, 7.047, 20.894], [9.89, 8.845, 18.94], [7.587, 0.398, 17.4], [1.833, 0.226, 20.339], [2.064, 8.793, 18.582], [8.481, 1.84, 22.759], [1.761, 8.837, 24.148], [4.347, 0.089, 23.048], [4.97, 9.374, 18.553], [9.594, 3.591, 23.048], [6.335, 5.003, 20.415], [5.759, 5.335, 22.565], [4.339, 1.868, 18.989], [9.005, 2.192, 19.35], [7.045, 0.177, 20.399], [8.16, 7.087, 24.574], [2.908, 0.088, 24.572], [3.232, 5.339, 22.76], [1.826, 3.481, 20.268], [0.467, 7.09, 24.52], [4.688, 3.571, 20.963], [5.718, 3.588, 24.523], [0.51, 8.837, 22.563], [2.908, 3.588, 24.576], [1.76, 5.338, 24.148], [8.159, 0.088, 24.572], [7.013, 8.837, 24.149], [9.862, 0.096, 20.847], [1.761, 1.836, 24.148], [2.958, 0.403, 17.036], [0.509, 5.339, 22.561], [0.126, 5.654, 18.818], [0.752, 8.966, 20.381], [4.394, 7.305, 20.791], [3.231, 1.84, 22.759], [8.483, 8.838, 22.759], [8.48, 5.339, 22.758], [8.726, 6.954, 19.2], [2.94, 5.666, 19.785], [6.349, 7.756, 13.636], [9.786, 3.696, 20.914], [8.159, 3.59, 24.575], [5.759, 1.83, 22.566], [0.865, 5.217, 17.047], [0.508, 1.829, 22.564], [0.433, 1.934, 20.264], [4.558, 10.493, 20.885], [7.011, 1.836, 24.15], [5.973, 8.807, 20.335], [3.299, 0.037, 18.933], [0.97, 5.347, 20.555], [8.563, 10.486, 19.083], [3.603, 3.836, 19.01], [4.346, 3.59, 23.052], [5.708, 1.741, 20.529], [2.908, 7.088, 24.573], [5.759, 8.836, 22.565], [6.999, 6.933, 20.456], [9.597, 0.089, 23.046], [7.011, 5.338, 24.15], [3.231, 8.838, 22.758], [0.468, 3.59, 24.517], [4.346, 7.09, 23.049], [5.718, 0.089, 24.521], [0.467, 0.089, 24.52], [8.878, 6.666, 17.171], [6.196, 9.658, 16.889], [7.26, 3.135, 20.65], [9.597, 7.089, 23.046], [1.508, 7.119, 16.887], [5.063, 5.03, 14.096], [8.203, 4.816, 19.466], [0.099, 3.391, 16.702], [4.791, 7.377, 11.883], [4.381, 1.056, 13.355], [7.465, 8.708, 18.938], [4.808, 10.4, 13.997], [5.232, 8.12, 12.952], [8.016, 7.088, 16.224], [0.948, 1.238, 16.05], [0.616, 2.174, 17.009], [5.304, 4.813, 18.786], [5.872, 5.791, 14.874], [1.73, 0.189, 16.474], [4.567, 9.261, 13.247], [3.77, 5.398, 13.943], [0.868, 1.752, 18.322], [1.609, 8.4, 17.275], [8.561, 3.44, 20.004], [7.405, 2.289, 12.497], [1.258, 9.402, 16.391], [1.966, 7.31, 20.899], [2.536, 4.355, 17.441], [2.745, 5.208, 13.066], [6.753, 6.746, 14.449], [8.054, 6.659, 14.921], [0.546, 4.387, 12.736], [3.168, 6.837, 20.419], [5.372, 10.356, 15.225]]}, "structure_after_r2SCAN": {"cell_angstrom": [10.5, 10.5, 30.0], "elements": "O O O O Si O O Si O O O Si O O Si O O Si O O O O O O O O O O Si O Si O Si O O Si O Si O O O O Si O Si O O Si O O Si Si Si O O Si O O O O O Si Si O Si Si O Si Si Si O O O O O O O O O O O Hf Hf O Hf Hf O O O O O O O O O O O O O Hf O Hf O Hf O O O Hf O O O O Hf O O O O O Hf O Hf O Hf Hf Hf Hf Hf Hf Hf Hf O O O Hf Hf O O Hf O O O Hf O Hf O B O O O O O B B B O B O O B O O O B B O O O O B B O B B O", "tags": "101111010100111100110011010010011000100010010101010101110000000101001001112111112221212111222121222222121211122211112212112111112122122222221112111111111111111111111111111111", "positions_angstrom": [[1.058, 2.039, 9.938], [8.316, 8.392, 5.603], [5.983, 3.869, 11.025], [2.013, 0.528, 12.063], [3.459, 1.266, 11.84], [10.385, 5.567, 12.632], [6.318, 6.711, 5.424], [4.603, 3.526, 10.27], [1.421, 1.264, 5.678], [6.721, 0.885, 10.296], [6.534, 1.057, 6.103], [5.37, 5.598, 6.116], [2.854, 5.902, 11.8], [4.171, 4.886, 9.591], [8.801, 8.955, 11.657], [0.238, 3.244, 12.138], [9.181, 1.003, 5.744], [1.27, 0.757, 8.975], [7.853, 10.111, 12.315], [9.272, 1.3, 11.013], [0.269, 9.429, 5.879], [5.67, 9.144, 5.911], [8.589, 7.502, 12.332], [3.44, 7.297, 9.572], [2.613, 5.385, 7.719], [7.871, 4.932, 12.418], [7.86, 4.992, 8.281], [8.038, 2.604, 7.461], [6.755, 3.757, 12.422], [3.978, 0.631, 5.879], [2.709, 4.539, 6.335], [9.192, 6.072, 10.314], [3.351, 7.332, 11.21], [3.137, 3.019, 6.632], [5.168, 0.045, 8.177], [8.206, 8.943, 8.503], [1.27, 9.897, 9.805], [0.126, 0.5, 6.262], [1.202, 4.577, 5.743], [2.591, 0.856, 8.048], [3.526, 2.821, 11.299], [9.595, 8.329, 7.925], [6.825, 8.054, 6.186], [5.692, 3.987, 13.607], [2.78, 1.459, 6.547], [4.202, 0.391, 10.663], [8.992, 4.563, 5.941], [8.986, 5.992, 11.928], [10.44, 6.802, 5.951], [4.943, 2.423, 9.133], [10.389, 5.257, 6.424], [1.343, 9.684, 11.41], [3.793, 6.082, 8.56], [10.349, 9.361, 11.919], [9.396, 3.564, 9.896], [7.755, 1.039, 11.534], [3.939, 5.173, 5.447], [8.042, 10.459, 7.938], [7.034, 8.044, 7.815], [0.086, 0.824, 7.874], [4.993, 6.322, 7.517], [9.786, 8.22, 6.309], [7.77, 4.099, 6.931], [8.321, 8.902, 10.1], [9.235, 4.966, 9.15], [5.278, 0.892, 9.543], [6.305, 4.276, 6.272], [5.329, 0.082, 6.554], [10.264, 2.545, 10.768], [7.97, 1.132, 6.826], [10.423, 5.112, 8.058], [2.25, 8.396, 11.686], [1.827, 4.475, 13.365], [6.996, 8.936, 16.49], [5.595, 8.658, 24.389], [9.772, 8.643, 20.771], [9.764, 10.403, 18.776], [7.484, 1.673, 17.132], [1.725, 1.791, 20.162], [1.936, 10.366, 18.431], [8.358, 3.406, 22.626], [1.638, 10.403, 24.015], [4.224, 1.654, 22.916], [4.856, 10.802, 18.449], [9.471, 5.156, 22.916], [6.208, 6.544, 20.266], [5.636, 6.901, 22.433], [4.215, 3.421, 18.856], [8.865, 3.72, 19.174], [6.908, 1.742, 20.154], [8.037, 8.652, 24.441], [2.785, 1.654, 24.44], [3.109, 6.904, 22.628], [1.734, 5.022, 20.191], [0.344, 8.656, 24.387], [4.577, 5.136, 20.829], [5.595, 5.154, 24.391], [0.387, 10.402, 22.43], [2.785, 5.154, 24.443], [1.637, 6.904, 24.015], [8.036, 1.653, 24.439], [6.89, 10.403, 24.016], [9.745, 1.651, 20.696], [1.638, 3.402, 24.015], [2.818, 1.988, 16.916], [0.386, 6.904, 22.429], [0.053, 7.225, 18.797], [0.617, 10.537, 20.228], [4.281, 8.898, 20.672], [3.108, 3.405, 22.627], [8.36, 10.403, 22.626], [8.357, 6.905, 22.625], [8.652, 8.451, 19.082], [2.88, 7.208, 19.719], [6.212, 8.016, 13.743], [9.648, 5.214, 20.774], [8.036, 5.155, 24.443], [5.636, 3.396, 22.433], [0.617, 6.858, 16.946], [0.385, 3.395, 22.431], [0.325, 3.484, 20.107], [4.454, 12.05, 20.756], [6.888, 3.402, 24.017], [5.87, 10.348, 20.224], [3.22, 1.563, 18.773], [0.929, 6.88, 20.47], [8.44, 12.052, 18.855], [3.472, 5.404, 18.846], [4.223, 5.155, 22.919], [5.577, 3.302, 20.39], [2.785, 8.653, 24.441], [5.636, 10.402, 22.433], [6.891, 8.464, 20.333], [9.474, 1.655, 22.914], [6.888, 6.904, 24.017], [3.108, 10.404, 22.626], [0.345, 5.156, 24.385], [4.223, 8.656, 22.916], [5.596, 1.655, 24.389], [0.344, 1.654, 24.387], [9.077, 7.979, 17.042], [6.235, 10.688, 16.888], [7.139, 4.675, 20.498], [9.474, 8.654, 22.914], [1.391, 8.698, 16.751], [5.164, 5.138, 14.12], [8.09, 6.355, 19.312], [-0.032, 5.0, 16.532], [4.783, 7.68, 11.891], [4.234, 1.305, 13.27], [7.349, 10.202, 18.79], [4.656, 10.716, 13.999], [5.133, 8.391, 13.014], [8.002, 8.058, 16.206], [0.812, 2.829, 15.918], [0.496, 3.795, 16.853], [5.196, 6.356, 18.633], [5.979, 5.929, 14.874], [1.596, 1.778, 16.337], [4.44, 9.507, 13.355], [3.872, 5.489, 13.917], [0.75, 3.405, 18.177], [1.483, 9.982, 17.124], [8.441, 4.969, 19.853], [7.36, 2.255, 12.531], [1.13, 10.988, 16.247], [1.856, 8.892, 20.748], [2.329, 5.984, 17.385], [2.864, 5.272, 13.018], [6.674, 7.05, 14.564], [7.91, 7.205, 15.156], [0.632, 4.424, 12.698], [3.064, 8.414, 20.295], [5.204, 10.862, 15.222]]}, "run_times": ["melt and quench of 2 cells with the learned potential PET-MAD, 64 runs (174 atoms): 2,327 to 4,877 s each on 4 vCPUs (AMD EPYC, Intel Xeon).", "r²SCAN relaxation, 128 runs (174 atoms): 106 to 581 s each on 16 vCPUs (AMD EPYC, Intel Xeon).", "HSE06 single point, 4 runs (174 atoms): 406 to 969 s each on 16 vCPUs (AMD EPYC, Intel Xeon)."]}